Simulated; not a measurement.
{"material": "amorphous Ta₇₀Si₂₀Ti₁₀ oxide", "family": "optical oxide films and glasses", "design": {"base": "Ta", "second": "Si", "second_percent": 20, "third": "Ti", "third_percent": 10, "fourth": null, "fourth_percent": 0}, "nominal_atomic_percent": {"O": 70.15, "Si": 5.97, "Ta": 20.9, "Ti": 2.99}, "method": "One cell of this glass, which learned potentials quenched from the melt and DFT then relaxed. One cell's values scatter about the glass's. Springs kept the hot anions from pairing. So fast a quench leaves more disorder than a real glass has, and the composition may really crystallise or unmix. VASP then calculated the cells in r²SCAN+rVV10 at one k-point, without spin. A cell counts as relaxed if no force is over 0.15 eV/Å. A learned potential proposes how the ions follow a strain or a field, and directions in which it slides are pinned. That can leave one cell's modulus a fifth too high. The moduli are Voigt's averages, an upper bound. Neighbours are counted within 1.32 times the cation's usual distance to its three nearest anions, and their means are over the cations. The mean bond length averages each kind of bond's median. The formation energy is from the elements' crystals and molecules, whose runs had their own cutoff and k-meshes, with no correction. The electrons' responses are plain r²SCAN's. The spectrum is of independent electrons on a finer mesh, with the empty bands raised by HSE06's shift. Tauc's line is fitted where α is 30,000 to 200,000 per cm, and no gap is given where it ends well below the cells' lowest transitions. The index is at 633 nm, from ε∞ in a finite field, with that spectrum's dispersion.", "check_against_measurements": {"summary": "Against measurements on dense films and bulk glasses of oxides and oxynitrides, this method's mean error, and its root-mean-square error in a change, were: density 1% low and 5% (45 cases); Young's modulus 18% low and 21% (29 cases); index 1% high and 3% (34 cases); dielectric constant κ 3% low and 37% (76 cases); Tauc gap 13% low and 23% (31 cases, and 1 with no value). Over amorphous materials of all sorts, they were 1% high and 2% for 50 bond lengths, and 1% high and 13% for 53 coordination numbers. No formation energy or thermal conductivity was compared.", "properties": {"density": {"bar": "met", "least_change_taken_as_resolved": "12%"}, "Young's modulus": {"bar": "missed, with an error in a change of 21% (23% among films), against a bar of 11% and 64% for predicting no change", "least_change_taken_as_resolved": "26%"}, "refractive index": {"bar": "missed, with an error in a change of 4.1% among films, against a bar of 3.5% and 19% for predicting no change", "least_change_taken_as_resolved": "7%"}, "dielectric constant κ": {"bar": "missed, with an error in a change of 37% (45% among films), against a bar of 15% and 90% for predicting no change", "least_change_taken_as_resolved": "57%"}, "Tauc gap": {"bar": "missed, with an error in a change of 23%, against a bar of 9% and 39% for predicting no change", "least_change_taken_as_resolved": "26%"}, "mean bond length": {"bar": "missed, with an error in a change of 2.7% among films, against a bar of 2% and 22% for predicting no change", "least_change_taken_as_resolved": "4%"}, "mean coordination number": {"bar": "missed, with an error in a change of 13% (15% among films), against a bar of 10% and 69% for predicting no change", "least_change_taken_as_resolved": "17%"}}}, "atoms_in_the_cell": {"O": 68, "Si": 6, "Ta": 20, "Ti": 3}, "density_g_per_cm3": 5.404, "youngs_modulus_gpa": 67.034, "mean_coordination": 5.138, "mean_bond_length_angstrom": 1.885, "formation_energy_ev_per_atom": -2.997, "static_dielectric_constant": 11.183, "refractive_index": 1.872, "tauc_gap_ev": 4.652, "bulk_modulus_gpa": 49.581, "shear_modulus_gpa": 26.295, "electronic_dielectric_constant": 3.378, "hse06_gap_between_levels_at_gamma_ev": 4.645, "failures": [], "structure_from_the_learned_potential": {"cubic_cell_side_angstrom": 11.567, "positions_angstrom": {"O": [[2.639, 1.819, 10.488], [4.8, 4.055, 2.991], [11.559, 5.016, 5.412], [4.189, 6.511, 3.862], [1.654, 3.958, 7.465], [1.312, 10.435, 6.196], [10.773, 4.907, 10.621], [4.037, 10.321, 7.199], [0.754, 11.533, 10.763], [7.25, 8.223, 1.644], [2.659, 5.871, 5.829], [3.08, 10.281, 0.234], [2.153, 1.452, 6.03], [8.142, 10.011, 5.2], [8.755, 4.247, 9.013], [0.716, 2.12, 3.297], [5.283, 5.844, 6.274], [5.179, 6.031, 1.004], [1.146, 0.965, 8.416], [1.867, 4.582, 10.724], [8.421, 9.518, 11.049], [4.204, 5.965, 9.907], [2.945, 8.617, 5.345], [10.065, 2.61, 4.693], [4.071, 7.485, 7.732], [6.249, 8.854, 8.241], [2.637, 2.151, 1.535], [0.101, 8.82, 9.554], [7.959, 0.234, 0.149], [5.022, 10.198, 10.098], [8.985, 2.843, 0.095], [4.622, 0.791, 0.245], [9.351, 9.546, 2.237], [10.009, 1.577, 2.194], [8.724, 4.532, 6.228], [6.915, 5.835, 8.427], [5.823, 8.502, 5.559], [4.53, 3.345, 0.228], [8.858, 6.179, 0.338], [5.793, 10.227, 1.01], [0.569, 6.897, 11.181], [7.347, 5.399, 2.146], [6.933, 4.693, 11.228], [10.649, 0.145, 4.185], [3.8, 1.33, 7.859], [0.716, 7.583, 6.458], [2.843, 8.258, 10.111], [0.487, 3.654, 1.121], [3.858, 3.451, 5.353], [1.374, 6.375, 8.805], [0.693, 9.19, 0.765], [10.78, 9.055, 4.685], [1.332, 8.252, 3.39], [10.926, 6.734, 2.037], [9.194, 7.229, 9.338], [0.154, 2.533, 10.315], [2.461, 10.363, 9.007], [2.563, 6.75, 1.016], [2.102, 4.315, 3.104], [7.884, 11.525, 2.628], [6.88, 2.651, 1.844], [9.182, 6.233, 4.148], [8.517, 9.629, 8.007], [4.439, 3.987, 8.028], [8.249, 7.28, 6.639], [6.618, 7.565, 10.504], [10.668, 5.91, 7.849], [9.863, 4.3, 2.774]], "Si": [[3.584, 2.029, 0.213], [4.621, 10.758, 0.016], [0.433, 3.924, 11.091], [1.503, 3.067, 2.25], [10.785, 1.65, 3.61], [1.175, 1.335, 9.972]], "Ta": [[4.284, 7.361, 5.51], [8.296, 1.52, 1.433], [3.145, 2.853, 6.967], [0.957, 7.603, 1.732], [2.398, 0.018, 7.267], [1.537, 9.825, 10.722], [5.081, 5.704, 8.144], [2.578, 6.368, 10.705], [6.869, 6.714, 0.626], [7.697, 10.131, 1.237], [7.889, 8.648, 9.531], [7.395, 8.897, 6.555], [8.786, 4.466, 10.863], [5.746, 4.184, 1.431], [9.921, 4.536, 4.719], [4.138, 9.234, 8.674], [8.734, 5.661, 7.701], [9.59, 10.182, 3.975], [11.259, 7.03, 9.551], [1.095, 5.727, 6.854]], "Ti": [[1.11, 8.864, 5.268], [9.251, 5.916, 2.357], [3.544, 4.761, 4.119]]}}, "structure_relaxed_by_dft": {"cubic_cell_side_angstrom": 11.553, "positions_angstrom": {"O": [[2.638, 1.823, 10.46], [4.8, 4.014, 2.989], [11.545, 5.059, 5.395], [4.198, 6.501, 3.85], [1.658, 3.97, 7.474], [1.281, 10.424, 6.187], [10.764, 4.93, 10.608], [3.988, 10.286, 7.177], [0.759, 11.516, 10.78], [7.231, 8.192, 1.681], [2.657, 5.883, 5.816], [3.086, 10.23, 0.251], [2.119, 1.466, 6.029], [8.136, 10.019, 5.172], [8.762, 4.254, 8.993], [0.749, 2.122, 3.3], [5.278, 5.824, 6.245], [5.16, 6.014, 1.012], [1.132, 0.968, 8.418], [1.87, 4.566, 10.718], [8.42, 9.448, 11.044], [4.201, 5.967, 9.872], [2.937, 8.616, 5.3], [10.104, 2.628, 4.718], [4.045, 7.46, 7.695], [6.218, 8.819, 8.219], [2.637, 2.183, 1.514], [0.087, 8.807, 9.581], [8.0, 0.201, 0.147], [5.014, 10.182, 10.078], [8.993, 2.834, 0.073], [4.607, 0.779, 0.245], [9.352, 9.477, 2.225], [10.007, 1.624, 2.22], [8.696, 4.547, 6.215], [6.917, 5.855, 8.412], [5.82, 8.505, 5.539], [4.543, 3.344, 0.201], [8.821, 6.197, 0.319], [5.8, 10.196, 1.005], [0.587, 6.894, 11.194], [7.329, 5.365, 2.127], [6.913, 4.683, 11.199], [10.672, 0.14, 4.174], [3.801, 1.307, 7.838], [0.736, 7.602, 6.499], [2.836, 8.251, 10.087], [0.47, 3.678, 1.139], [3.864, 3.456, 5.361], [1.376, 6.374, 8.817], [0.676, 9.181, 0.794], [10.751, 9.028, 4.692], [1.315, 8.215, 3.394], [10.91, 6.691, 2.029], [9.172, 7.203, 9.309], [0.143, 2.529, 10.328], [2.447, 10.352, 9.008], [2.585, 6.741, 1.019], [2.103, 4.348, 3.098], [7.924, 11.495, 2.63], [6.881, 2.621, 1.815], [9.158, 6.253, 4.146], [8.471, 9.65, 8.017], [4.449, 3.963, 8.018], [8.265, 7.302, 6.622], [6.555, 7.566, 10.483], [10.675, 5.91, 7.841], [9.821, 4.309, 2.773]], "Si": [[3.588, 2.035, 0.199], [4.619, 10.731, 0.02], [0.424, 3.928, 11.091], [1.51, 3.087, 2.249], [10.805, 1.658, 3.63], [1.165, 1.331, 9.978]], "Ta": [[4.28, 7.37, 5.504], [8.318, 1.519, 1.415], [3.131, 2.849, 6.958], [0.956, 7.572, 1.726], [2.381, 0.016, 7.27], [1.529, 9.798, 10.728], [5.08, 5.687, 8.117], [2.58, 6.348, 10.697], [6.844, 6.72, 0.61], [7.706, 10.099, 1.242], [7.857, 8.622, 9.513], [7.39, 8.92, 6.538], [8.766, 4.467, 10.842], [5.751, 4.173, 1.429], [9.903, 4.547, 4.721], [4.114, 9.205, 8.667], [8.728, 5.68, 7.69], [9.586, 10.174, 3.952], [11.237, 7.003, 9.56], [1.094, 5.734, 6.851]], "Ti": [[1.096, 8.856, 5.268], [9.22, 5.931, 2.363], [3.56, 4.762, 4.111]]}}, "run_times": ["melt and quench on the learned potential PET-MAD-S 1.6 (with VASP's single points, to correct its pressure), 6 runs (97 to 104 atoms): 7,123 to 11,024 s each on 4 vCPUs (AMD EPYC).", "r²SCAN+rVV10 relaxation in VASP, 6 runs (97 to 104 atoms): 714 to 3,925 s each on 16 vCPUs (AMD EPYC).", "r²SCAN response to a field in VASP, 4 runs (97 to 104 atoms): 2,744 to 3,078 s each on 16 vCPUs (AMD EPYC).", "r²SCAN response to a field in VASP (again, by damped steps, as the Born charges had missed their sum rule), 2 runs (97 atoms): 3,798 to 6,361 s each on 16 vCPUs (AMD EPYC).", "r²SCAN+rVV10 force constants in VASP, 4 runs (97 to 104 atoms): 510 to 1,220 s each on 16 vCPUs (AMD EPYC, Intel Xeon).", "r²SCAN+rVV10 elastic constants in VASP, 6 runs (97 to 104 atoms): 1,099 to 1,867 s each on 16 vCPUs (AMD EPYC).", "HSE06 levels in VASP, 4 runs (97 to 104 atoms): 201 to 506 s each on 16 vCPUs (AMD EPYC, Intel Xeon).", "r²SCAN optical spectrum in VASP, 4 runs (97 to 104 atoms): 913 to 1,314 s each on 16 vCPUs (AMD EPYC)."]}